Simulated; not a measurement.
{"formula": "Rb2KPuF6", "space_group": "P2_1/c", "property": "relaxed structure and formation energy", "method": {"name": "r²SCAN", "program": "dft", "known_error": "On compounds of Pa to Cm in our tests, with or without rVV10, it missed over 50 measured formation enthalpies by 0.07 to 0.08 eV per atom and 147 volumes by 2.2% on average."}, "notes": ["A learned potential took the relaxation's first steps, and DFT finished it. No distortion of lower symmetry was looked for, except any that an order of spins or orbitals brings, so the crystal may be unstable against one.", "The values with spin–orbit coupling rest on a further run, with no atom moved and the spins started along c. All the others leave it out. With Pa to Cm we haven't tested the coupling's effect on the formation energy against measurement, and it can differ much between functionals and between programs.", "The hull is built from a list of measured and predicted phases of these elements, in the same method. Most of those were relaxed by a learned potential and then loosely by DFT, which in a few left the potential's cell as it was.", "In our tests the cohesive energies of Th to Cm missed by up to 1 eV per atom.", "The density takes Pu's mass number as 244.", "A label such as F1 counts that element's sites, in the structure's order.", "The formation energy is relative to bcc Rb, bcc K, distorted δ-Pu (not its usual form, antiferromagnetic in r²SCAN, unlike the real metal) and F₂ molecules.", "Our list of phases has no other structure of this formula, so none was compared.", "A partly filled 5f shell has several states in r²SCAN, and a calculation can end in one that is up to 0.1 eV per atom above the lowest, with another gap and another ranking of the magnetic orders.", "The moments on plutonium are the spins alone, without the orbital moment, which opposes the spin and is usually as large or larger. The real moments on plutonium, and their order, may be quite different, or they may vanish. With five 5f electrons plutonium's real moment is about 1 μB at most, and with six it is zero, so a larger spin here doesn't mean a larger real moment.", "Plutonium has no stable isotope, so this crystal is radioactive.", "With spin–orbit coupling a gap in r²SCAN is usually too narrow, so it needn't be nearer the real one than the gap without.", "r²SCAN can choose the wrong magnetic order, or give one to a crystal that really has none."], "caution": "Some of these results are doubtful; see the notes after them.", "structure": {"cell": {"a": 6.56, "b": 6.774, "c": 11.381, "beta": 124.69}, "sites": [["Rb", "4e", 0.2312, 0.0495, 0.7492], ["K", "2a", 0, 0, 0], ["Pu", "2d", 0.5, 0, 0.5], ["F", "4e", 0.1735, 0.1923, 0.4465], ["F", "4e", 0.2515, 0.7301, 0.4386], ["F", "4e", 0.3733, 0.0509, 0.2664]], "relaxed_in": "r²SCAN", "before_relaxation": {"source": "a calculated one from the Alexandria database", "space_group": "P2_1/c", "cell": {"a": 6.65, "b": 6.859, "c": 11.54, "beta": 124.64}, "sites": [["Rb", "4e", 0.233, 0.0468, 0.7496], ["K", "2a", 0, 0, 0], ["Pu", "2d", 0.5, 0, 0.5], ["F", "4e", 0.1739, 0.1913, 0.4456], ["F", "4e", 0.2555, 0.7307, 0.44], ["F", "4e", 0.3737, 0.0502, 0.2701]]}}, "values": {"formation_energy_eV_per_atom": -3.413, "energy_above_hull_meV_per_atom": 29, "cohesive_energy_eV_per_atom": 4.5, "band_gap_eV": 1.42, "gap_is_direct": true, "least_direct_gap_eV": 1.42, "density_g_per_cm3": 4.54, "volume_Å3_per_atom": 20.79, "magnetic_order": "ferromagnetic", "kind_of_order_is_decided_in_this_method": false, "net_moment_μB_per_formula_unit": 5.0, "formation_energy_with_spin_orbit_eV_per_atom": -3.4, "band_gap_with_spin_orbit_eV": 1.24, "dimensions_of_bonding": 3, "is_polar": false, "nearest_neighbours_Å": {"Pu–F": 2.27, "K–F": 2.61, "Rb–F": 2.78}, "neighbours": {"Rb": "8 F at 2.78 to 3.45 Å [1 more F at 3.93 Å]", "K": "6 F (2 at 2.61, 2 at 2.62 and 2 at 2.64 Å) [KF₆ octahedron, angles 85 to 95°]", "Pu": "6 F (2 at 2.27, 2 at 2.28 and 2 at 2.32 Å) [PuF₆ octahedron, angles 87 to 93°]", "F1": "1 Pu at 2.27 Å, 1 K at 2.61 Å and 3 Rb (1 at 2.82, 1 at 3.04 and 1 at 3.39 Å)", "F2": "1 Pu at 2.28 Å, 1 K at 2.64 Å and 3 Rb (1 at 2.81, 1 at 3.02 and 1 at 3.45 Å)", "F3": "1 Pu at 2.32 Å, 1 K at 2.62 Å and 2 Rb at 2.78 and 2.83 Å"}, "shortest_distances_of_other_pairs_Å": {"Rb–K": 3.84, "Rb–Pu": 3.85}, "lowest_mixture_of_other_formulas": [{"formula": "Rb2PuF5", "space_group": "Pnma", "share_of_atoms": 0.8, "formation_energy_eV_per_atom": -3.571, "structure_is_from": "Alexandria"}, {"formula": "KF", "space_group": "Fm-3m", "share_of_atoms": 0.2, "formation_energy_eV_per_atom": -2.929, "structure_is_from": "the Materials Project"}], "energy_above_that_mixture_meV_per_atom": 29}, "notes_on_the_results": {"notes": ["The lowest orders that were compared lie within 1 meV per magnetic atom of each other, so in this method the crystal would order only below about 10 K, if at all, unless other pairs of spins couple more strongly.", "The magnetic order is undecided, since the lowest states are too close to rank with confidence.", "The band gap is direct, at Γ. Both edges of the gap belong to the majority spin. The conduction bands are as low at the zone-boundary point k = (0, 0.5, 0.5), to within 0.01 eV. r²SCAN puts the filled 5f levels of plutonium too high and the empty ones too low, so the real gap may be much wider than r²SCAN's, as it was by 1.5 to 2 eV in our tests of three dioxides. Here k is in the reciprocal axes of the conventional cell.", "A run with spin–orbit coupling can settle in several states, so it was started both afresh and from the saved density of a run without the coupling. The start from the density gives the values with the coupling, since it ended 24 meV per Pu atom below the fresh start, which had a gap of 1.11 eV. These starts can't rule out a still lower state. Each run that read the density was on the DFT code, and its time includes a repeat of the run that saved it."]}, "run_times": {"relaxation_and_ground_state": ["The learned potential PET-OMat, first guess at the structure, which DFT may not use (20 atoms): 10 s on 4 vCPUs (AMD EPYC).", "r²SCAN single point, 4 runs (20 atoms, 24 k-points, spin-polarised): from 80 s (light settings) to 3.8 min on 4 vCPUs (Intel Xeon), summing to 8.7 min.", "r²SCAN single point, 9 runs (spin-polarised): from 17 s (20 atoms, 24 k-points, light settings) to 2.0 min (20 atoms, 96 k-points) on 16 vCPUs, summing to 7.0 min.", "r²SCAN relaxation (20 atoms, 24 k-points, spin-polarised, 6 steps): 73 s on 16 vCPUs (AMD EPYC).", "r²SCAN single point with band energies, 3 runs (20 atoms, spin-polarised): from 43 s (18 k-points, bands at 16 k-points) to 2.5 min (96 k-points, bands at 79 k-points) on 16 vCPUs (Intel Xeon), summing to 5.5 min.", "r²SCAN+SOC single point with band energies, 2 runs (20 atoms, 18 k-points): 4.2 min (bands at 16 k-points) and 17 min (with a search for the band edges over many further k-points) on 16 vCPUs (Intel Xeon).", "r²SCAN+SOC single point with band energies, 2 runs (20 atoms, 18 k-points): 13 min (bands at 16 k-points) and 73 min (with a search for the band edges over many further k-points) on 4 vCPUs (Intel Xeon).", "Together these used 16 vCPU-hours."]}}